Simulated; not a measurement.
{"formula": "CeNiSi", "space_group": "I4_1md", "property": "magnetic ground state among collinear orders", "method": {"name": "r²SCAN", "program": "dft", "known_error": "On compounds of Ce, Yb and the actinides in our tests, it told rightly whether a magnet has a net moment or is an antiferromagnet in 29 of 41, and gave moments to 30 of 43 that have no magnetic order."}, "notes": ["The moments are spins alone, and a site's is that within a sphere whose radius is about 0.4 of its atom's shortest bond.", "The polarisation is averaged over about 0.1 eV.", "r²SCAN leaves the 4f electron of trivalent Ce at the Fermi level, which can make an insulator a metal. A partly filled 4f shell has several states in r²SCAN, and a calculation can end in one that is up to 0.1 eV per atom above the lowest.", "r²SCAN can give a metal moments that are too large, or that the real one lacks, and can choose the wrong order.", "The moment on Ce is the spin alone, without the orbital moment, which opposes the spin and is usually larger."], "caution": "Some of these results are doubtful; see the notes after them.", "structure": {"cell": {"a": 4.038, "c": 13.893}, "sites": [["Ce", "4a", 0, 0, 0], ["Ni", "4a", 0, 0, 0.4121], ["Si", "4a", 0, 0, 0.5808]], "relaxed_in": "r²SCAN", "starting_structure": "a calculated one from the Materials Project"}, "values": {"magnetic_order": "ferromagnetic", "kind_of_order_is_decided_in_this_method": true, "net_moment_μB_per_formula_unit": 0.59, "magnetisation_T": 0.12, "site_moments_μB": {"Ce": 0.53, "Ni": -0.07}, "spin_polarisation_at_fermi_level_percent": 38, "list_of_orders": [{"order": "parallel spins", "energy_meV_per_magnetic_atom": 0}, {"order": "spins opposed in half of the Ce–Ce pairs at 4.02 Å and 1/3 at 5.70 Å", "energy_meV_per_magnetic_atom": 5.7}, {"order": "spins opposed in 1/4 of the Ce–Ce pairs at 4.02 Å and half at 5.70 Å", "energy_meV_per_magnetic_atom": 7.8}, {"order": "spins opposed in 1/4 of the Ce–Ce pairs at 4.02 Å and 5/6 at 5.70 Å", "energy_meV_per_magnetic_atom": 10.8}, {"order": "spins opposed in all of the Ce–Ce pairs at 4.02 Å and 2/3 at 5.70 Å", "energy_meV_per_magnetic_atom": 11.6}]}, "ground_state": {"method": "r²SCAN", "program": "dft", "energy_above_hull_meV_per_atom": 4}, "notes_on_the_results": {"notes": ["By their coarse meshes of k-points, the list's energies can be several meV off.", "This is the lowest state found from ten collinear starts. The list's distances and energies, per Ce, are from rougher runs with fewer k-points, on the structure relaxed from parallel spins. With the full k-points, and relaxed only where that promised a gain, the best other state lies 5.5 meV per Ce higher. The list leaves out further states, from +10.9 up.", "It isn't a half-metal: the majority spin has a gap of 0.05 eV, but the Fermi level lies 0.19 eV below it."]}}